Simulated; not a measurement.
{"material": "amorphous SiO₂/largely crystalline HfO₂ with an oxide layer of 50% Dy and 50% Ge", "family": "dipole layers between amorphous silica and largely crystalline hafnia", "design": {"dopant": "Ge", "codopant": "Dy", "share": 50}, "added_cations_1e14_per_cm2": {"Dy": 3.63, "Ge": 3.63}, "method": "Learned potentials made this structure. NEP89 quenched the two films, and PET-MAD relaxed them, and then, with every mass set to 25 u, melted the middle of the stack at 5000 K, held it at 3200 K for 4.5 ps, cooled it to 1400 K in 9 ps and then to 100 K, and relaxed it. r²SCAN in our DFT code at 500 eV (PAW, Γ point, dipole correction) then relaxed it for up to 12 steps, towards 0.12 eV/Å. Atoms tagged 0 stayed where the potentials put them, and those tagged 2 moved as one body. The undoped stacks' and crystalline oxides' values were calculated beforehand in our DFT code, with the same PAW files. A threshold shift is the vacuum step of a blank, which is the same stack with a layer of HfO₂, less this stack's. The learned potential is poor for open 4f shells, so it melted Y in place of Dy, and only the DFT relaxation tells the two apart. There Dy is trivalent, with its 4f electrons held in the core, so their levels are left out of the gap.", "check_against_measurements": "This method missed its check: for six elements, differences between mean shifts were 0.32 V off, where 0.25 was allowed and predicting no change gives 0.44. That supports a large change's direction, and not its size. The other quantities are unchecked. Measured with Dy alone, in other stacks: about −0.25 V from a 1 nm cap, of which an unknown share reached the interface (Van Elshocht et al., Journal of Vacuum Science and Technology B 27, 209, 2009). No measured shift was compared for Ge.", "limits": "There is no silicon channel, gate metal or fixed charge, and the layer was put at the interface by hand. The potentials have no explicit long-range electrostatics. PET-MAD's energies favour large dipoles more than r²SCAN's do, so it probably exaggerates differences between layers. The slab's free faces can set its gap. The melt's height is fixed by an assumed volume for each oxide, which the added thickness mostly repeats.", "note": "This is one small glass. Its step scatters from glass to glass by 0.6 to 1.2 V, depending on the layer, so only the mean of many is a prediction. A state's shares are as our DFT code divides it among the atoms, and another division would give other shares.", "caution": "Some of these results are doubtful; see the notes after them.", "zero_of_the_shifts": "The blank only adds HfO₂ to HfO₂, which should shift nothing, yet its vacuum step lies 0.26 ± 0.05 V from that of the stack with no layer, for an unknown cause. So the zero of these shifts is unsure by about that much, and those from the blank were mostly more negative than the measured ones. This layer's mean shift is negative from the blank and positive from the stack with no layer, so the calculation doesn't show which way it moves a threshold.", "threshold_shift_of_all_cells_V": {"mean": -0.188, "standard_error": 0.068, "cells": 127, "mean_from_the_stack_with_no_layer": 0.074}, "r2SCAN": {"vacuum_step_hafnia_less_silica_eV": -0.936, "slab_gap_eV": 3.887, "highest_filled_state_shares": {"Si": 0.0, "O": 0.95, "Hf": 0.05, "Dy": 0.0, "Ge": 0.0}, "lowest_empty_state_shares": {"Si": 0.04, "O": 0.61, "Hf": 0.09, "Dy": 0.08, "Ge": 0.18}, "threshold_shift_V": -0.469, "largest_force_left_eV_per_angstrom": 0.118, "dopants": {"Dy": {"effective_coordination_number": 4.74, "oxygen_bond_angstrom": 2.228, "share_of_its_oxygens_on_Si": 0.37, "share_of_its_oxygens_on_Hf": 0.68}, "Ge": {"effective_coordination_number": 3.96, "oxygen_bond_angstrom": 1.752, "share_of_its_oxygens_on_Si": 0.27, "share_of_its_oxygens_on_Hf": 0.53}}, "Si_O_Si_bridges": 42, "oxygens_on_one_Si": 12, "O_O_bonds": 0}, "structure_from_the_learned_potentials": {"cell_angstrom": [10.5, 10.5, 29.0], "elements": "Si O Si O O Si Si O Si O O O O Si O Si O O O O Si O Si O O Si Si Si O O O O Si O O Si O O O Si O O O Si O Si O O O O O O O Si Si O O O O O O O Si Si Si O Si O O Si O O O Hf O O O Hf Hf O Hf O O O O O O O O O O Hf O O O Hf O O O Hf O O O O O Hf O O O Hf O Hf O Hf Hf O Hf O O O O O Hf Hf O Hf Hf O O O Hf O Hf Hf O O Hf O O O Hf O Hf Hf O Dy O O Ge Dy Ge O Ge O O O Dy Ge O O O O Dy O O O", "tags": "0000110001101111111110100001111010101101010011010100110011100000000011001221112122121221222111111121221122212212212212111222111122122112212221111111111111111111111111", "positions_angstrom": [[4.75, 7.036, 8.592], [2.42, 5.132, 5.846], [0.911, 1.338, 6.111], [9.968, 1.146, 5.342], [7.627, 1.357, 14.101], [7.314, 5.642, 9.265], [4.015, 5.354, 6.223], [6.361, 6.863, 8.802], [9.177, 10.267, 5.775], [10.098, 8.088, 9.53], [5.537, 0.982, 12.176], [8.077, 5.046, 7.944], [2.063, 4.023, 12.62], [4.301, 0.798, 11.124], [6.475, 4.622, 10.211], [8.969, 7.747, 10.584], [2.98, 4.316, 10.196], [7.938, 8.98, 10.374], [4.619, 1.002, 9.539], [2.066, 8.742, 9.523], [1.64, 4.667, 9.367], [4.184, 5.686, 7.832], [3.079, 8.404, 10.765], [8.884, 2.545, 8.056], [4.571, 6.675, 5.435], [6.017, 2.934, 6.198], [1.333, 4.062, 6.439], [7.038, 1.478, 12.598], [2.366, 7.852, 12.091], [9.816, 5.058, 12.905], [3.755, 9.798, 11.287], [9.097, 10.41, 7.415], [5.258, 2.653, 16.384], [2.568, 8.235, 5.454], [3.142, 1.894, 11.469], [8.727, 3.839, 7.083], [9.586, 7.647, 12.083], [7.128, 0.976, 9.585], [7.56, 3.459, 5.994], [9.51, 6.613, 13.346], [10.188, 4.301, 6.446], [7.216, 2.977, 12.055], [1.618, 2.688, 5.605], [0.97, 7.788, 8.807], [1.409, 6.233, 9.027], [8.201, 0.079, 10.38], [4.386, 8.223, 7.531], [8.088, 0.436, 11.934], [6.209, 0.022, 7.45], [9.64, 0.607, 9.816], [0.701, 8.116, 7.272], [10.209, 9.089, 5.254], [0.384, 4.164, 10.332], [3.236, 3.523, 11.584], [6.171, 10.5, 5.82], [0.667, 1.459, 7.71], [8.391, 6.291, 10.274], [4.712, 3.858, 12.064], [4.154, 7.382, 10.062], [5.818, 1.536, 5.359], [7.659, 10.104, 5.244], [1.819, 3.884, 7.961], [4.148, 8.184, 5.909], [5.887, 1.155, 8.56], [1.2, 8.951, 5.968], [4.926, 4.071, 5.806], [9.696, 1.158, 8.3], [5.078, 9.391, 5.319], [6.275, 9.322, 14.806], [6.26, 4.273, 11.801], [1.77, 10.483, 5.98], [5.759, 2.565, 7.769], [1.943, 7.875, 15.838], [4.295, 2.535, 23.331], [0.294, 9.539, 21.743], [6.83, 4.372, 19.964], [3.906, 3.472, 16.51], [0.211, 9.562, 19.574], [6.96, 7.785, 22.228], [8.367, 4.493, 16.197], [4.297, 6.034, 23.33], [3.151, 0.786, 23.753], [6.711, 7.504, 20.002], [5.594, 7.784, 23.701], [3.764, 6.49, 18.438], [0.296, 6.037, 21.743], [5.545, 9.538, 21.744], [8.172, 6.966, 14.166], [0.342, 4.285, 23.698], [8.07, 2.535, 21.94], [8.073, 6.035, 21.938], [8.156, 2.428, 15.767], [10.433, 2.278, 12.453], [6.564, 6.01, 17.782], [10.312, 0.264, 17.72], [5.366, 5.999, 19.586], [1.125, 7.741, 20.187], [1.638, 0.664, 19.995], [8.401, 4.285, 23.751], [0.295, 5.934, 19.63], [5.542, 2.536, 21.744], [3.153, 7.786, 23.752], [6.844, 1.06, 19.935], [1.479, 4.292, 20.056], [0.291, 2.534, 21.74], [9.546, 2.534, 23.327], [3.15, 4.286, 23.756], [0.16, 7.115, 14.393], [5.592, 4.284, 23.7], [9.549, 9.534, 23.331], [3.979, 1.742, 19.034], [9.546, 6.034, 23.328], [0.344, 0.786, 23.7], [7.621, 7.824, 18.214], [1.71, 4.285, 22.227], [2.823, 9.536, 21.941], [1.112, 1.177, 16.64], [5.545, 6.035, 21.743], [3.61, 9.172, 19.3], [9.166, 6.363, 18.375], [1.258, 2.672, 17.907], [8.403, 0.787, 23.755], [4.297, 9.536, 23.33], [6.96, 0.785, 22.229], [8.845, 8.16, 16.488], [8.184, 0.506, 18.508], [2.943, 8.156, 17.654], [8.859, 2.551, 18.025], [2.82, 2.536, 21.942], [2.824, 6.034, 21.941], [5.598, 2.635, 19.67], [5.593, 0.787, 23.702], [1.709, 0.785, 22.226], [0.137, 7.169, 16.564], [4.336, 4.262, 19.688], [8.072, 9.536, 21.947], [1.711, 7.785, 22.226], [8.804, 9.11, 19.209], [8.402, 7.782, 23.754], [0.344, 7.787, 23.699], [6.959, 4.285, 22.226], [1.76, 0.697, 14.63], [8.076, 4.503, 18.262], [0.025, 2.574, 19.57], [9.573, 0.879, 20.02], [1.621, 8.749, 13.865], [2.548, 0.005, 17.375], [6.306, 2.898, 17.695], [5.607, 9.873, 16.296], [6.766, 5.54, 14.994], [0.388, 3.944, 12.082], [10.218, 10.056, 13.621], [3.114, 0.287, 19.039], [6.571, 5.349, 12.923], [6.59, 9.547, 17.783], [10.138, 2.059, 15.256], [8.328, 9.469, 14.748], [0.269, 1.214, 13.79], [7.986, 0.597, 16.462], [0.802, 8.437, 17.928], [5.043, 1.042, 16.248], [1.107, 5.751, 17.713], [2.802, 4.318, 18.155], [9.488, 4.294, 19.742], [4.41, 8.639, 16.476], [6.24, 3.279, 15.225]]}, "structure_after_r2SCAN": {"cell_angstrom": [10.5, 10.5, 29.0], "elements": "Si O Si O O Si Si O Si O O O O Si O Si O O O O Si O Si O O Si Si Si O O O O Si O O Si O O O Si O O O Si O Si O O O O O O O Si Si O O O O O O O Si Si Si O Si O O Si O O O Hf O O O Hf Hf O Hf O O O O O O O O O O Hf O O O Hf O O O Hf O O O O O Hf O O O Hf O Hf O Hf Hf O Hf O O O O O Hf Hf O Hf Hf O O O Hf O Hf Hf O O Hf O O O Hf O Hf Hf O Dy O O Ge Dy Ge O Ge O O O Dy Ge O O O O Dy O O O", "tags": "0000110001101111111110100001111010101101010011010100110011100000000011001221112122121221222111111121221122212212212212111222111122122112212221111111111111111111111111", "positions_angstrom": [[4.75, 7.036, 8.592], [2.42, 5.132, 5.846], [0.911, 1.338, 6.111], [9.968, 1.146, 5.342], [7.677, 1.473, 14.018], [7.301, 5.634, 9.255], [4.015, 5.354, 6.223], [6.361, 6.863, 8.802], [9.177, 10.267, 5.775], [10.067, 8.031, 9.476], [5.519, 1.004, 12.16], [8.077, 5.046, 7.944], [2.075, 4.071, 12.607], [4.276, 0.807, 11.123], [6.426, 4.619, 10.159], [8.932, 7.752, 10.534], [3.001, 4.327, 10.184], [7.91, 8.985, 10.294], [4.622, 0.964, 9.538], [2.038, 8.782, 9.512], [1.676, 4.701, 9.348], [4.184, 5.686, 7.832], [3.052, 8.417, 10.744], [8.884, 2.545, 8.056], [4.571, 6.675, 5.435], [6.017, 2.934, 6.198], [1.333, 4.062, 6.439], [7.028, 1.512, 12.543], [2.319, 7.807, 12.022], [9.872, 5.176, 12.894], [3.68, 9.822, 11.327], [9.097, 10.41, 7.415], [5.337, 2.849, 16.222], [2.568, 8.235, 5.454], [3.138, 1.927, 11.454], [8.727, 3.839, 7.083], [9.564, 7.74, 12.021], [7.135, 1.0, 9.574], [7.56, 3.459, 5.994], [9.548, 6.736, 13.302], [10.188, 4.301, 6.446], [7.208, 2.988, 11.948], [1.618, 2.688, 5.605], [0.97, 7.788, 8.807], [1.492, 6.264, 8.988], [8.191, 0.077, 10.357], [4.386, 8.223, 7.531], [8.048, 0.407, 11.918], [6.209, 0.022, 7.45], [9.638, 0.602, 9.815], [0.701, 8.116, 7.272], [10.209, 9.089, 5.254], [0.395, 4.278, 10.299], [3.25, 3.553, 11.583], [6.171, 10.5, 5.82], [0.667, 1.459, 7.71], [8.358, 6.282, 10.287], [4.72, 3.89, 12.072], [4.153, 7.423, 10.046], [5.818, 1.536, 5.359], [7.659, 10.104, 5.244], [1.819, 3.884, 7.961], [4.148, 8.184, 5.909], [5.887, 1.155, 8.56], [1.2, 8.951, 5.968], [4.926, 4.071, 5.806], [9.696, 1.158, 8.3], [5.078, 9.391, 5.319], [6.322, 9.528, 14.641], [6.262, 4.3, 11.762], [1.77, 10.483, 5.98], [5.759, 2.565, 7.769], [2.033, 8.058, 15.698], [4.386, 2.765, 23.156], [0.386, 9.768, 21.568], [6.934, 4.588, 19.788], [4.006, 3.699, 16.34], [0.304, 9.794, 19.413], [7.052, 8.015, 22.053], [8.433, 4.66, 16.04], [4.388, 6.263, 23.155], [3.243, 1.015, 23.578], [6.819, 7.721, 19.835], [5.685, 8.013, 23.526], [3.891, 6.706, 18.269], [0.388, 6.267, 21.568], [5.636, 9.767, 21.569], [8.212, 7.068, 14.125], [0.433, 4.514, 23.522], [8.162, 2.765, 21.764], [8.164, 6.265, 21.762], [8.238, 2.592, 15.638], [10.426, 2.383, 12.318], [6.67, 6.222, 17.604], [10.437, 0.561, 17.608], [5.479, 6.213, 19.418], [1.233, 7.96, 19.995], [1.724, 0.922, 19.815], [8.492, 4.515, 23.576], [0.395, 6.144, 19.47], [5.633, 2.766, 21.569], [3.244, 8.016, 23.577], [6.914, 1.279, 19.776], [1.584, 4.517, 19.89], [0.383, 2.764, 21.565], [9.637, 2.764, 23.152], [3.241, 4.516, 23.58], [0.214, 7.308, 14.29], [5.683, 4.514, 23.525], [9.64, 9.764, 23.156], [4.059, 1.99, 18.856], [9.637, 6.264, 23.153], [0.436, 1.016, 23.525], [7.719, 8.046, 18.046], [1.801, 4.515, 22.052], [2.914, 9.766, 21.766], [1.21, 1.43, 16.475], [5.636, 6.264, 21.568], [3.674, 9.418, 19.127], [9.277, 6.581, 18.196], [1.344, 2.946, 17.713], [8.494, 1.017, 23.58], [4.388, 9.765, 23.154], [7.051, 1.015, 22.054], [8.929, 8.403, 16.346], [8.263, 0.719, 18.376], [3.016, 8.349, 17.512], [8.931, 2.753, 17.875], [2.911, 2.766, 21.767], [2.915, 6.264, 21.766], [5.681, 2.861, 19.501], [5.684, 1.017, 23.527], [1.8, 1.014, 22.05], [0.211, 7.4, 16.434], [4.439, 4.492, 19.527], [8.163, 9.765, 21.772], [1.802, 8.015, 22.051], [8.908, 9.327, 19.033], [8.494, 8.012, 23.579], [0.435, 8.016, 23.524], [7.05, 4.515, 22.051], [1.857, 0.885, 14.46], [8.187, 4.712, 18.097], [0.124, 2.762, 19.386], [9.645, 1.094, 19.892], [1.736, 8.917, 13.75], [2.644, 0.259, 17.179], [6.393, 3.101, 17.523], [5.676, 10.069, 16.139], [6.771, 5.675, 14.914], [0.407, 4.054, 12.039], [10.309, 10.183, 13.503], [3.192, 0.532, 18.842], [6.625, 5.411, 12.83], [6.659, 9.744, 17.624], [10.21, 2.223, 15.088], [8.386, 9.632, 14.589], [0.348, 1.341, 13.644], [8.114, 0.753, 16.329], [0.876, 8.714, 17.745], [5.129, 1.24, 16.099], [1.244, 6.018, 17.578], [2.903, 4.556, 17.996], [9.6, 4.499, 19.556], [4.471, 8.851, 16.34], [6.326, 3.434, 15.054]]}, "notes_on_the_results": {"known_limit": "Where our DFT code holds a lanthanide's 4f shell in the core, it uses pslibrary's PAW files with an added f projector. That projector was set by agreement with VASP, so a repeat in VASP isn't wholly independent. "}, "run_times": ["melt and quench of 2 cells with the learned potential PET-MAD, 64 runs (166 atoms): 1,964 to 5,375 s each on 4 vCPUs (AMD EPYC, Intel Xeon).", "r²SCAN relaxation in our DFT code, 128 runs (166 atoms): 105 to 1,311 s each on 16 vCPUs (AMD EPYC, Intel Xeon).", "HSE06 single point in our DFT code, 4 runs (166 atoms): 472 to 553 s each on 16 vCPUs (AMD EPYC)."]}